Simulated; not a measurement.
{"series": "Ru(C6H6)(chd)* + O* → Ru(cyclo[CH2CHCHCHCHCH])(C6H6)* + OH* (chd is 1,3-cyclohexadiene, C6H8) (C6H6 is benzene, C6H6) on Ru(10-15)", "what_changes": "the layer that covers the face", "about": "These values are gathered from the members' own records, and the series may have further members that aren't given here. A pair of members is compared in the methods that have both. The methods disagree on it if two put it in opposite orders, each by more than any stated margin, and it's otherwise too close to tell if one is within that margin. Signs are counted likewise. A percentage is null where the mean size is within the margin. Agreement between methods doesn't show that they're right.", "quantities": [{"quantity": "the top above the reactants, in eV", "methods_and_checks": ["Plane-wave PAW DFT. rev-vdW-DF2 made the structures and vibrations, from starts that learned potentials proposed, and r²SCAN+rVV10, optB88-vdW and RPBE are single points on those structures. optB88-vdW is close kin to rev-vdW-DF2, so their agreement shows little. RPBE has no dispersion, so it binds large fragments too weakly, to the slab and to each other. A star marks what is adsorbed. Energies are electronic, with no zero-point energy unless they say so. PET-MAD ran with D3 dispersion. A covered cell keeps its whole layer, and no barrier to getting through that is counted. Against 15 barriers of small molecules on Ru, Rh, Ir and NiAl, derived from measurements (three are those of functionals that match molecular beams, one of them RPBE), the mean absolute error was 0.41 eV (46% of the mean size) in rev-vdW-DF2, 0.50 (55%) in r²SCAN+rVV10, 0.35 (39%) in optB88-vdW and 0.16 (18%) in RPBE. On average rev-vdW-DF2 put the 7 from the gas 0.56 eV (77%) too low, the 5 splittings on the surface 0.29 eV (31%) too low and the 3 recombinations 0.28 eV (22%) too high. In rev-vdW-DF2, 29 differences between them of over 0.2 eV (0.87 on average) were 58% off, and 86% had the right sign. So rev-vdW-DF2 missed our pass mark (0.2 eV and 25%, with differences under 50% off and 85% right in sign). RPBE met it. Trends between faces are barely tested. No measured case had a halogen, a precursor or a large ligand, or was on Mo or a silicide. That check is of clean faces. Among spectators only two values were checked, water's binding among O on Ru and CO's barrier to burning among O on Rh (with 0.44 of a layer, against the measured 0.5), and the mean absolute error was 0.18 eV (20% of the mean size) in rev-vdW-DF2, 0.33 (37%) in r²SCAN+rVV10, 0.18 (21%) in optB88-vdW and 0.27 (30%) in RPBE. These are too few for a pass."], "members": [{"member": "none", "rev-vdW-DF2": 2.03, "r²SCAN+rVV10": 2.29, "optB88-vdW": 1.85, "RPBE": 1.65}, {"member": "O*, 10 in the cell, or 5.9 a nm²", "note": "Its own record lists doubts. ", "rev-vdW-DF2": 1.73, "r²SCAN+rVV10": 1.77, "optB88-vdW": 1.73, "RPBE": 1.91}], "agreement": {"margin": 0.05, "all methods but RPBE": {"on_each_member's_sign": {"agree": 2, "disagree": 0}, "on_each_pair's_order": {"agree": 1, "disagree": 0}}, "all methods": {"on_each_member's_sign": {"agree": 2, "disagree": 0}, "on_each_pair's_order": {"agree": 0, "disagree": 1}}, "r²SCAN+rVV10 against rev-vdW-DF2": {"on_each_member's_sign": {"agree": 2, "disagree": 0}, "on_each_pair's_order": {"agree": 1, "disagree": 0}, "mean_difference": 0.15, "mean_absolute_difference_as_percent_of_the_mean_size": 8.0, "mean_absolute_difference_in_changes_between_members_as_percent_of_their_mean_size": 73.3}, "optB88-vdW against rev-vdW-DF2": {"on_each_member's_sign": {"agree": 2, "disagree": 0}, "on_each_pair's_order": {"agree": 1, "disagree": 0}, "mean_difference": -0.09, "mean_absolute_difference_as_percent_of_the_mean_size": 4.8, "mean_absolute_difference_in_changes_between_members_as_percent_of_their_mean_size": 60.0}, "RPBE against rev-vdW-DF2": {"on_each_member's_sign": {"agree": 2, "disagree": 0}, "on_each_pair's_order": {"agree": 0, "disagree": 1}, "mean_difference": -0.1, "mean_absolute_difference_as_percent_of_the_mean_size": 14.9, "mean_absolute_difference_in_changes_between_members_as_percent_of_their_mean_size": 186.7}}}]}